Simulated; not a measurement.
{"formula": "Na3US4", "space_group": "P2/c", "property": "magnetic ground state among collinear orders", "method": {"name": "r²SCAN", "program": "dft", "known_error": "On compounds of Ce, Yb and the actinides in our tests, it told rightly whether a magnet has a net moment or is an antiferromagnet in 29 of 41, and gave moments to 30 of 43 that have no magnetic order. Its competing phases and elements may have used any of our builds. Put on one zero, their energies agreed within 0.13 meV per atom in nine of ten, but about one magnetic run in fifty ended in another state."}, "notes": ["The moments are spins alone, and a site's is that within a sphere whose radius is about 0.4 of its atom's shortest bond.", "A label such as S1 counts that element's sites, in the structure's order.", "The values with spin–orbit coupling rest on a further run, with no atom moved and the spins started along c. All the others leave it out. A small change in an actinide's spin doesn't show that the coupling matters little.", "A partly filled 5f shell has several states in r²SCAN, and a calculation can end in one that is up to 0.1 eV per atom above the lowest, with another gap and another ranking of the magnetic orders.", "The moments on uranium are the spins alone, without the orbital moment, which opposes the spin and is usually as large or larger. The real moments on uranium, and their order, may be quite different, or they may vanish.", "r²SCAN puts the filled 5f levels of uranium too high and the empty ones too low, so the real gap may be much wider than r²SCAN's.", "With spin–orbit coupling a gap in r²SCAN is usually too narrow, so it needn't be nearer the real one than the gap without."], "caution": "Some of these results are doubtful; see the notes after them.", "structure": {"cell": {"a": 6.974, "b": 8.058, "c": 6.914, "beta": 110.09}, "sites": [["Na", "2e", 0, 0.1101, 0.25], ["Na", "2e", 0, 0.6305, 0.25], ["Na", "2f", 0.5, 0.8805, 0.25], ["U", "2f", 0.5, 0.3642, 0.25], ["S", "4g", 0.2621, 0.1463, 0.0243], ["S", "4g", 0.2816, 0.3938, 0.4987]], "relaxed_in": "r²SCAN", "starting_structure": "a calculated one from the Alexandria database"}, "values": {"magnetic_order": "antiferromagnetic", "kind_of_order_is_decided_in_this_method": true, "net_moment_μB_per_formula_unit": 0.0, "site_moments_μB": {"U": [1.19, -1.19], "S1": [0.05, -0.05]}, "with_spin_orbit": {"sizes_of_spin_moments_μB": {"U": 1.08}}, "without_it_on_the_same_k_points": {"sizes_of_spin_moments_μB": {"U": 1.19}}, "list_of_orders": [{"order": "the ground state's order (spins opposed in all of the U–U pairs at 4.09 Å, none at 6.81 Å and half at 6.98 Å)", "energy_meV_per_magnetic_atom": -7.1}, {"order": "spins opposed in all of the U–U pairs at 4.09 Å, all at 6.81 Å and half at 6.98 Å", "energy_meV_per_magnetic_atom": -6.6}, {"order": "spins opposed in half of the U–U pairs at 4.09 Å, half at 6.81 Å and 1/4 at 6.98 Å", "energy_meV_per_magnetic_atom": -3.7}, {"order": "spins opposed in half of the U–U pairs at 4.09 Å, half at 6.81 Å and 3/4 at 6.98 Å", "energy_meV_per_magnetic_atom": -3.3}, {"order": "parallel spins", "energy_meV_per_magnetic_atom": 0}]}, "ground_state": {"method": "r²SCAN", "program": "dft", "energy_above_hull_meV_per_atom": 0}, "notes_on_the_results": {"notes": ["By their coarse meshes of k-points, the list's energies can be several meV off.", "Spins are opposed in all of the U–U pairs at 4.09 Å. The spins form (110) layers 1.4 to 3.7 Å apart, two up and two down.", "This is the lowest state found from 11 collinear starts. The list's distances and energies, per U, are from rougher runs with fewer k-points, on the structure relaxed from parallel spins. With the full k-points, and relaxed only where that promised a gain, this state lies 7.1 meV per U below parallel spins. Relaxing this order promised next to no gain, so its structure is the one to which the parallel start relaxed. The list leaves out further states, from −0.6 up."]}}